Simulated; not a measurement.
{"series": "Si2H6* + F* → SiH3SiH2* + HF* on Ir(111)", "what_changes": "the layer that covers the face", "about": "These values are gathered from the members' own records, and the series may have further members that aren't given here. A pair of members is compared in the methods that have both. The methods disagree on it if two put it in opposite orders, each by more than any stated margin, and it's otherwise too close to tell if one is within that margin. Signs are counted likewise. A percentage is null where the mean size is within the margin. Agreement between methods doesn't show that they're right.", "quantities": [{"quantity": "the top above the reactants, in eV", "methods_and_checks": ["Plane-wave PAW DFT. rev-vdW-DF2 made the structures and vibrations, from starts that learned potentials proposed, and r²SCAN+rVV10, optB88-vdW and RPBE are single points on those structures. optB88-vdW is close kin to rev-vdW-DF2, so their agreement shows little. RPBE has no dispersion, so it binds large fragments too weakly, to the slab and to each other. A star marks what is adsorbed. Energies are electronic, with no zero-point energy unless they say so. PET-MAD ran with D3 dispersion. A covered cell keeps its whole layer, and no barrier to getting through that is counted. Against 15 barriers of small molecules on Ru, Rh, Ir and NiAl, derived from measurements (three are those of functionals that match molecular beams, one of them RPBE), the mean absolute error was 0.41 eV (46% of the mean size) in rev-vdW-DF2, 0.50 (55%) in r²SCAN+rVV10, 0.35 (39%) in optB88-vdW and 0.16 (18%) in RPBE. On average rev-vdW-DF2 put the 7 from the gas 0.56 eV (77%) too low, the 5 splittings on the surface 0.29 eV (31%) too low and the 3 recombinations 0.28 eV (22%) too high. In rev-vdW-DF2, 29 differences between them of over 0.2 eV (0.87 on average) were 58% off, and 86% had the right sign. So rev-vdW-DF2 missed our pass mark (0.2 eV and 25%, with differences under 50% off and 85% right in sign). RPBE met it. Trends between faces are barely tested. No measured case had a halogen, a precursor or a large ligand, or was on Mo or a silicide. That check is of clean faces. Among spectators only two values were checked, water's binding among O on Ru and CO's barrier to burning among O on Rh (with 0.44 of a layer, against the measured 0.5), and the mean absolute error was 0.18 eV (20% of the mean size) in rev-vdW-DF2, 0.33 (37%) in r²SCAN+rVV10, 0.18 (21%) in optB88-vdW and 0.27 (30%) in RPBE. These are too few for a pass."], "members": [{"member": "F*, 8 in the cell, or 7.8 a nm²", "note": "On the lowest proposed path DFT couldn't converge this step's saddle, so the barrier is only an estimate, which may be too high or too low. Its own record lists doubts.", "r²SCAN+rVV10": -0.92, "RPBE": 0.02}, {"member": "F*, 12 in the cell, or 11.6 a nm²", "note": "On the lowest proposed path DFT couldn't converge this step's saddle, so the barrier is only an estimate, which may be too high or too low. Its own record lists doubts.", "r²SCAN+rVV10": 0.52, "optB88-vdW": 0.48, "RPBE": 0.52}]}]}